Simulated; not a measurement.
{"formula": "BaH2", "space_group": "Pnma", "property": "relaxed structure and ground state", "method": {"name": "AM05", "program": "VASP 6.6.1", "in_general": "The crystal is relaxed with density functional theory in VASP, a plane-wave PAW code, using AM05, a GGA functional, with spin. DFT starts from a learned potential's guess (PET-MAD or PET-OMat) where that lies near the starting structure, and from the starting structure too where the guess goes far. A few collinear magnetic orders are tried wherever a moment survives, and the relaxation keeps the starting symmetry unless such an order lowers it. All this is at 0 K, for perfectly ordered crystals, without zero-point energy, spin–orbit coupling, a Hubbard U or long-range dispersion forces. VASP gives the energies, forces and stresses, and our own optimiser moves the atoms and the cell, with the stress corrected for the finite cutoff.", "caveats": ["H₂ and N₂ may have been run in smaller boxes in this functional, which moves their energies by about 4 and 3 meV per atom."]}, "structure": {"cell": {"a": 6.737, "b": 4.128, "c": 7.762}, "sites": [["Ba", "4c", 0.2389, 0.25, 0.1119], ["H", "4c", 0.3542, 0.25, 0.4283], ["H", "4c", 0.4725, 0.25, 0.8158]], "relaxed_in": "AM05", "starting_structure": "a measured one from the Crystallography Open Database", "before_relaxation": {"space_group": "Pnma", "cell": {"a": 6.792, "b": 4.168, "c": 7.858}, "sites": [["Ba", "4c", 0.2397, 0.25, 0.1114], ["H", "4c", 0.354, 0.25, 0.4135], ["H", "4c", 0.457, 0.25, 0.826]]}}, "values": {"volume_Å3_per_atom": 17.99, "density_g_per_cm3": 4.29, "formation_energy_eV_per_atom": -0.484, "band_gap_eV": 2.64, "least_direct_gap_eV": 3.23, "magnetic_order": "none"}, "measured": ["Measured at an unlisted temperature: a = 6.792 Å, b = 4.168 Å and c = 7.858 Å (Zeitschrift für Kristallographie 209, 458, 1994; COD 8103886). The relaxed volume is 3.0% smaller. In the measured cell, the relaxed fractional coordinates put every atom but H within 0.01 Å of its measured place, and every H within 0.14 Å. A measured place of H is often rough, above all where it was found with X-rays, which hardly see H and put it too near the atom that it is bonded to."], "notes_on_the_results": {"notes": ["Relaxed BaH₂: space group Pnma, 12 atoms in the primitive cell, 17.99 Å³ per atom, 4.29 g/cm³", "Neighbours: Ba has 9 H at 2.58 to 2.97 Å. H1 has 4 Ba (1 at 2.58, 2 at 2.59 and 1 at 2.61 Å). H2 has 5 Ba (1 at 2.79, 2 at 2.89 and 2 at 2.97 Å). The shortest Ba–Ba distance is 3.99 Å.", "Formation energy: −0.484 eV per atom, from bcc Ba (space group Im-3m) and H₂ molecules.", "Magnetism: no moments survive from a start with parallel spins.", "Band gap (AM05): 2.64 eV, indirect, from a point near k = (0.3, 0, 0) to a point near k = (0.4, 0.33, 0). The least direct gap is 3.23 eV, at a point near k = (0.4, 0.33, 0). Here k is in the reciprocal axes of the conventional cell."]}, "run_times": {"this_calculation": ["VASP, AM05 single point, 2 runs (12 atoms): 35 s (90 k-points) and 37 s (24 k-points, spin-polarised, light settings) on 16 vCPUs (AMD EPYC).", "The learned potential PET-OMat, finite-difference Hessian to precondition DFT's relaxation (12 atoms): 11 s on 4 vCPUs (AMD EPYC).", "VASP, AM05 relaxation (12 atoms, 24 k-points, 3 steps): 64 s on 16 vCPUs (AMD EPYC).", "VASP, AM05 single point with band energies (12 atoms, 54 k-points, bands at 142 k-points): 79 s on 16 vCPUs (AMD EPYC).", "Together these used 58 vCPU-minutes."]}}